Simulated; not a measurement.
{"formula": "VRhIrGa", "space_group": "I-4m2", "property": "magnetic moments under pressure", "method": {"name": "r²SCAN, from cells of slightly less and more volume with the shape and atoms relaxed, at 0 K", "program": "dft", "known_error": "In our tests of r²SCAN on three strongly magnetic metals, the net moment's fall with pressure was within 12% of the measured one in two of them, but three times too small in YFe₂, and in 29 crystals whose d ln m/d ln V was 1 or more, another meta-GGA found no magnetic order in half, and typically differed by a factor of two in the rest."}, "notes": ["The values leave out spin–orbit coupling.", "The remaining notes are on the crystal's structure and ground state.", "r²SCAN can give a metal moments that are too large, or that the real one lacks, and can choose the wrong order."], "structure": {"cell": {"a": 3.961, "c": 6.984}, "sites": [["V", "2a", 0, 0, 0], ["Rh", "2c", 0, 0.5, 0.25], ["Ir", "2d", 0, 0.5, 0.75], ["Ga", "2b", 0, 0, 0.5]], "relaxed_in": "r²SCAN", "starting_structure": "a calculated one from the Alexandria database"}, "values": {"log_moment_slope_with_log_volume": 3.61, "hydrostatic_bulk_modulus_GPa": 246}, "ground_state": {"method": "r²SCAN", "program": "dft", "energy_above_hull_meV_per_atom": 68, "magnetic_order": "ferromagnetic"}, "notes_on_the_results": {"notes": ["With 2% less and more volume (steps of 0.02 in ln V), and the shape and atoms relaxed, in the same magnetic order, the pressure changes by +5.15 and −4.69 GPa, which is a bulk modulus of 246 GPa. Each 1% of volume changes a by 0.36% and c by 0.27%.", "The integral of the spin density's size, which is 0.15 μB per atom, changes by −7.60% when squeezed and by +6.84% when stretched, so d ln m/d ln V is 3.61. The net moment changes by −0.030 and +0.024 μB per formula unit."]}, "run_times": {"this_property": ["r²SCAN relaxation in a fixed cell, 6 runs (8 atoms, 810 k-points, spin-polarised): from 41 s (1 step) to 98 s (3 steps) on 16 vCPUs (Intel Xeon), summing to 6.5 min."]}}